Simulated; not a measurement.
{"formula": "W2MoSe6", "space_group": "P3m1", "property": "surface energy and band edges", "of": {"face": "(0 0 0 1)", "terminations": ["Se, with W at 1.67 Å, Se at 3.33 Å, Se at 6.57 Å and Mo at 8.23 Å beneath it as cut", "Se, with W at 1.66 Å, Se at 3.33 Å and Se at 7.18 Å beneath it as cut"]}, "method": {"name": "r²SCAN+rVV10 on a slab, with HSE06 for the band edges that are marked so", "program": "dft", "known_error": "In our tests on ten faces, ionisation energies were on average 0.4 eV off in HSE06 and 0.8 in r²SCAN, and up to 1.1 and 1.7 too low (MgO), and seven faces' affinities 0.3 and 0.4 eV off on average, and up to 0.9 and 1.2; the surface energy is untested."}, "notes": ["Layers, chains or molecules can stay where they began, with forces under the limit, so the outer atoms' moves are unsure.", "The cut breaks no bond between nearest neighbours.", "The slab's two sides differ, so its energy and stress are their means, and any pair of numbers is in the order of the terminations.", "The slab is bare and stoichiometric. A learned potential (PET-OMat) chose its cut, and r²SCAN+rVV10 relaxed it from the crystal's own positions, with its middle held. A reconstruction may have been missed.", "The values leave out spin–orbit coupling.", "The remaining notes are on the crystal's structure and ground state.", "The gap in r²SCAN+rVV10 is typically 20 to 30% too narrow, by our tests."], "structure": {"cell": {"a": 3.301, "c": 20.304}, "sites": [["W", "1a", 0, 0, 0], ["W", "1b", "1/3", "2/3", 0.3237], ["Mo", "1a", 0, 0, 0.6469], ["Se", "1a", 0, 0, 0.2417], ["Se", "1a", 0, 0, 0.4057], ["Se", "1b", "1/3", "2/3", 0.082], ["Se", "1b", "1/3", "2/3", 0.5652], ["Se", "1b", "1/3", "2/3", 0.7286], ["Se", "1b", "1/3", "2/3", 0.918]], "relaxed_in": "r²SCAN+rVV10", "starting_structure": "a calculated one from the Alexandria database", "slab": {"atoms": 18, "thickness_A": 40.6, "surface_cell": {"a": 3.3, "b": 3.3, "gamma": 120.0}}}, "values": {"mean_surface_energy_J_per_m2": 0.2, "cleavage_energy_meV_per_A2": 24.5, "ionisation_energy_eV": [5.09, 5.13], "electron_affinity_eV": [3.98, 4.02], "ionisation_energy_hse06_eV": [5.25, 5.29], "electron_affinity_hse06_eV": [3.76, 3.79], "mean_tensile_surface_stress_averaged_over_directions_N_per_m": 0.0, "outer_atoms_move_out_from_slab_middle_A": [{"Se": 0.0}, {"Se": 0.01}]}, "ground_state": {"method": "r²SCAN+rVV10", "program": "dft", "energy_above_hull_meV_per_atom": 11, "magnetic_order": "none"}, "notes_on_the_results": {"notes": ["Another cut of this face gives 0.13 J/m², as the mean of its two sides.", "The remaining notes are on the crystal's structure and ground state.", "The crystal lies 11 meV per atom above another structure of this formula, one from our own calculations in space group Cmcm."]}, "run_times": {"this_property": ["The learned potential PET-OMat, first guess at the structure, which DFT may not use (9 atoms): 11 s on 4 vCPUs (Intel Xeon).", "The learned potential PET-OMat, screening and relaxations of candidate slabs (at most 128 atoms, 15 faces): 3.8 min on 16 vCPUs (AMD EPYC).", "r²SCAN+rVV10 single point, 9 runs: from 6 s (9 atoms, 16 k-points, cell with vacuum) to 14 s (18 atoms, 49 k-points, cell with vacuum) on 4 vCPUs (AMD EPYC), summing to 91 s.", "r²SCAN+rVV10 relaxation in a fixed cell, 2 runs (9 atoms, 25 k-points, cell with vacuum): 8 s (2 steps) and 10 s (3 steps) on 4 vCPUs (AMD EPYC).", "r²SCAN+rVV10 relaxation in a fixed cell, 2 runs (18 atoms, 25 k-points, cell with vacuum, 2 steps): 8 to 9 s each on 16 vCPUs (AMD EPYC).", "r²SCAN+rVV10 single point with band energies, 2 runs (18 atoms, 49 k-points, bands at 19 k-points, cell with vacuum): 24 s each on 16 vCPUs.", "r²SCAN+rVV10 single point with band energies, 2 runs (9 atoms, bands at 1 k-point): 6 s (49 k-points) and 8 s (144 k-points) on 4 vCPUs (AMD EPYC).", "HSE06 single point with band energies (9 atoms, 144 k-points, bands at 3 k-points): 60 s on 16 vCPUs (AMD EPYC).", "HSE06 single point, 2 runs (9 atoms, 16 k-points, cell with vacuum): 11 to 13 s each on 16 vCPUs (AMD EPYC).", "Together these used 1.8 vCPU-hours.", "These runs were for 2 cuts of its faces together."]}}